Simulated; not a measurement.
{"formula": "ZrI2", "space_group": "P2_1/m", "property": "point defect", "of": {"defect": "Zr vacancy", "site": ["Zr", "2e", 0.6877, 0.25, 0.0034]}, "method": {"name": "r²SCAN+rVV10 supercell at one k-point, searched from several starting structures in PBEsol, corrected for its size, and set against HSE06's band edges", "program": "VASP 6.6.1, with our DFT code for the band edges and the permittivity, and pydefect 0.10.1 for the correction"}, "notes": ["Two or more of the vacancy's holes can bond the anions around it in many ways, and the search began from few of those. In our tests on cations' vacancies a wider one lowered some states by over 1 eV, and changed the stable charges of 25 of 38, mostly by adding a positive one low in the gap. So at the charges that hold that many holes the energy may be too high, and a stable charge or a level may be missing or wrong.", "I₂ is taken as no richer than at 1000 K and 1 bar, and all else is at 0 K."], "caution": "The crystal's structure or ground state is in some doubt; see the notes after the results.", "values": {"host_band_gap_eV": 0.65, "stable_charges": [0, -1], "further_charges_may_be_stable": true, "transition_levels": [{"charges": "0/-1", "above_valence_band_eV": 0.56, "below_conduction_band_eV": 0.09}], "formation_energy_with_fermi_level_at_valence_band_top_eV": {"0": 0.68, "-1": 1.24, "-2": 1.95}, "formation_energy_with_fermi_level_in_mid_gap_eV": 0.68, "growth_for_these_energies": {"favours_the_defect": "most", "chemical_potentials_from_elements_at_0_K_eV": {"Zr": -0.53}, "in_equilibrium_with": ["solid ZrI₃ from the Materials Project"]}, "opposite_growth": {"chemical_potentials_from_elements_at_0_K_eV": {"Zr": 0.0}, "in_equilibrium_with": ["elemental Zr"], "adds_to_formation_energy_eV": 0.53}, "unpaired_electrons": {"0": 2, "-1": 1}}, "structure": {"cell": {"a": 6.863, "b": 3.75, "c": 15.07, "beta": 95.69}, "sites": [["Zr", "2e", 0.1866, 0.25, 0.497], ["Zr", "2e", 0.6877, 0.25, 0.0034], ["I", "2e", 0.1032, 0.25, 0.1092], ["I", "2e", 0.3877, 0.25, 0.8533], ["I", "2e", 0.5547, 0.25, 0.3908], ["I", "2e", 0.9494, 0.25, 0.6466]], "relaxed_in": "r²SCAN+rVV10", "starting_structure": "a measured one from the Crystallography Open Database"}, "ground_state": {"method": "r²SCAN+rVV10", "program": "our DFT code", "energy_above_hull_meV_per_atom": 0, "magnetic_order": "none"}, "notes_on_the_results": {"notes": ["Charges from +2 to −2 were calculated, in a supercell of 48 atoms whose images lie 10.2 Å apart. There, at one mean-value k-point, away from Γ, VASP relaxed twelve defect structures with PBEsol, and then, with r²SCAN+rVV10, the best at each charge that the defect held. A relaxation stops, often at its first step in the second functional, once it is predicted to gain under 4 meV more in the first or 8 meV in the second, and that gain is counted. One that runs out of steps may have up to 50 meV left. The size correction (after Kumagai and Oba) uses a static permittivity taken as 5 to 25 by axis. In our DFT code's perturbation theory with r²SCAN a polar vibration is too near zero in frequency to fix the permittivity, and that vibration is taken as real and very soft. That functional gives this crystal a direct gap of only 0.40 eV, so the permittivity is a rough one, from a coarse k-mesh that avoids the points of high symmetry. Of two sites it is on the one that is lowest at a charge of 0, by 0.01 eV in PBEsol. Its other charges were started only there, and on another site its levels may differ.", "Aligned by the mean electrostatic potential, HSE06's valence-band top lies 0.23 eV below r²SCAN+rVV10's, and its conduction-band bottom 0.14 eV above r²SCAN+rVV10's, whose gap is 0.28 eV with the supercell's settings. These values leave out spin–orbit coupling, which hardly changes the ground state's gap. Unless it is said below, a deep level stays put while those edges move, so its depth changes by that edge's shift.", "At a charge of 0, with two unpaired electrons and 87% of the atoms' spin on four Zr, its 6 nearest I (at first 2.90 to 3.13 Å away) move by up to 0.1 Å outwards and 0.4 Å inwards, and its 2 nearest Zr (at first 3.18 Å away) move about 0.25 Å outwards. At a charge of −1, with one unpaired electron and 72% of the atoms' spin on three Zr, its 6 nearest I (at first 2.90 to 3.13 Å away) move by up to 0.1 Å outwards and 0.4 Å inwards, and its 2 nearest Zr (at first 3.18 Å away) move about 0.2 Å outwards.", "At a charge of −2, where it isn't stable, the last carriers may be the band's own, which only so small a cell holds near the defect. The level (0/−1) lies inside r²SCAN's own conduction band, and would leave the gap if it moved with that edge to HSE06's. The level (0/−1) lies so near the conduction-band bottom that the charge −1 may not be stable. Each charge's spin was chosen at a k-point that splits degenerate levels, and in PBEsol unless another came close there, so a higher one may be the true one.", "The remaining notes are on the crystal's structure and ground state.", "In r²SCAN+rVV10, a gap as narrow as this crystal's is often half the real one, or less."], "on_the_method": {"known_error": "This sort of defect wasn't checked systematically, but donors' levels deeper than 0.1 eV were 0.4 eV from measured ones on average, and anion vacancies' 0.6 eV; formation energies were 0.5 eV off for Schottky and Frenkel pairs, nearly all in halides, and a like calculation of neutral oxygen vacancies was 0.8 eV off."}}, "run_times": {"this_property": ["Our DFT code, r²SCAN single point, 2 runs (12 atoms): 16 s (24 k-points) and 30 s (100 k-points) on 4 vCPUs (AMD EPYC).", "Our DFT code, r²SCAN single point with band energies (12 atoms, 60 k-points, bands at 126 k-points): 21 s on 16 vCPUs (AMD EPYC).", "Our DFT code, r²SCAN single point with band energies, 2 runs (12 atoms, 60 k-points): 29 s (bands at 24 k-points) and 29 s (bands at 15 k-points) on 4 vCPUs (AMD EPYC).", "Our DFT code, HSE06 single point with band energies, 3 runs (12 atoms, 40 k-points): from 3.2 min (bands at 9 k-points) to 3.4 min (bands at 8 k-points) on 32 vCPUs (AMD EPYC), summing to 9.8 min.", "Our DFT code, r²SCAN single point with band energies (12 atoms, 70 k-points, bands at 4 k-points): 17 s on 4 vCPUs (AMD EPYC).", "Our DFT code, r²SCAN DFPT permittivity and Born charges with their ground state (12 atoms, 24 k-points): 4.2 min on 16 vCPUs (AMD EPYC).", "Our DFT code, r²SCAN DFPT Γ-point phonons with their ground state (12 atoms, 24 k-points): 13 min on 16 vCPUs (AMD EPYC).", "pydefect, finite-size charge corrections, 10 runs: 2 to 3 s each on 4 vCPUs (AMD EPYC), summing to 27 s.", "Its runs, timed or not, include those on the perfect crystal, and any on an element, but not those behind its hull of competing phases."]}}